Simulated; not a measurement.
{"formula": "Li3MnSbO6", "space_group": "C2", "property": "relaxed structure and formation energy", "method": {"name": "r²SCAN+U (U = 1.7 eV on Mn)", "program": "dft", "known_error": "On oxides and halides with a U in our tests, it missed measured formation enthalpies by 0.03 eV per atom and volumes by 1% on average. Its competing phases and elements may have used any of our builds. Put on one zero, their energies agreed within 0.13 meV per atom in nine of ten, but about one magnetic run in fifty ended in another state."}, "notes": ["A learned potential took the relaxation's first steps, and DFT finished it. No distortion of lower symmetry was looked for, except any that an order of spins or orbitals brings, so the crystal may be unstable against one.", "The values with spin–orbit coupling rest on a further run, with no atom moved and the spins started along c. All the others leave it out.", "The hull is built from a list of measured and predicted phases of these elements, in the same method. Most of those were relaxed by a learned potential and then loosely by DFT, which in a few left the potential's cell as it was.", "The energies of the metals with a U, and of O₂, F₂ and Cl₂, each have a shift that is fitted to measured formation enthalpies.", "A label such as Li1 counts that element's sites, in the structure's order.", "The formation energy is relative to bcc Li, Mn's fitted energy, rhombohedral Sb and O₂'s fitted energy.", "Its gap is called direct or indirect in the zone of the magnetic cell, which is twice as large as the crystal's primitive cell and folds its bands.", "In our tests on oxides, the gap in r²SCAN with a U missed measured ones by 0.5 eV on average, and was about as often too wide as too narrow.", "r²SCAN+U can choose the wrong magnetic order, or give one to a crystal that really has none."], "structure": {"cell": {"a": 5.148, "b": 8.737, "c": 5.245, "beta": 111.95}, "sites": [["Li", "2a", 0, 0, 0], ["Li", "2a", 0, 0.3731, 0], ["Li", "2b", 0, 0.848, 0.5], ["Mn", "2b", 0, 0.5212, 0.5], ["Sb", "2b", 0, 0.1844, 0.5], ["O", "4c", 0.2136, 0.3611, 0.7262], ["O", "4c", 0.2373, 0.5222, 0.2892], ["O", "4c", 0.2396, 0.1722, 0.282]], "relaxed_in": "r²SCAN+U (U = 1.7 eV on Mn)", "before_relaxation": {"source": "a calculated one from the Open Quantum Materials Database", "space_group": "C2", "cell": {"a": 5.13, "b": 8.82, "c": 5.132, "beta": 110.58}, "sites": [["Li", "2a", 0, 0, 0], ["Li", "2a", 0, 0.3719, 0], ["Li", "2b", 0, 0.849, 0.5], ["Mn", "2b", 0, 0.5225, 0.5], ["Sb", "2b", 0, 0.1856, 0.5], ["O", "4c", 0.2141, 0.3617, 0.7292], ["O", "4c", 0.2426, 0.523, 0.282], ["O", "4c", 0.2441, 0.174, 0.2746]]}}, "values": {"formation_energy_eV_per_atom": -2.036, "energy_above_hull_meV_per_atom": 46, "band_gap_eV": 2.99, "gap_is_direct": false, "least_direct_gap_eV": 3.05, "density_g_per_cm3": 4.46, "volume_Å3_per_atom": 9.94, "magnetic_order": "antiferromagnetic", "kind_of_order_is_decided_in_this_method": true, "net_moment_μB_per_formula_unit": 0.0, "formation_energy_with_spin_orbit_eV_per_atom": -2.032, "band_gap_with_spin_orbit_eV": 2.98, "dimensions_of_bonding": 3, "is_polar": true, "nearest_neighbours_Å": {"Mn–O": 1.9, "Sb–O": 1.97, "Li–O": 2.03}, "neighbours": {"Li1": "6 O (2 at 2.03, 2 at 2.15 and 2 at 2.39 Å) [LiO₆ octahedron, uneven bonds, angles 80 to 107°]", "Li2": "6 O (2 at 2.03, 2 at 2.11 and 2 at 2.33 Å) [LiO₆ octahedron, uneven bonds, angles 79 to 103°]", "Li3": "6 O (2 at 2.06, 2 at 2.08 and 2 at 2.21 Å) [LiO₆ octahedron, angles 79 to 99°]", "Mn": "6 O (2 at 1.90, 2 at 1.92 and 2 at 1.93 Å) [MnO₆ octahedron, angles 84 to 96°]", "Sb": "6 O (2 at 1.97, 2 at 1.99 and 2 at 2.01 Å) [SbO₆ octahedron, angles 79 to 96°]", "O1 and O3": "1 Mn at 1.90 to 1.92 Å, 1 Sb at 1.97 to 2.01 Å and 3 Li at 2.03 to 2.33 Å", "O2": "1 Mn at 1.93 Å, 1 Sb at 1.99 Å and 3 Li (1 at 2.03, 1 at 2.06 and 1 at 2.39 Å)"}, "shortest_distances_of_other_pairs_Å": {"Li–Li": 2.8, "Li–Mn": 2.86, "Li–Sb": 2.94, "Mn–Sb": 2.94}, "lowest_mixture_of_other_formulas": [{"formula": "Li2MnO3", "space_group": "C2/m", "share_of_atoms": 0.545, "formation_energy_eV_per_atom": -2.198, "structure_is_from": "the Materials Project"}, {"formula": "LiSbO3", "space_group": "Pnna", "share_of_atoms": 0.455, "formation_energy_eV_per_atom": -1.942, "structure_is_from": "the Materials Project"}], "energy_above_that_mixture_meV_per_atom": 46}, "notes_on_the_results": {"notes": ["Through their 6 O, Li1 and Li2 each share edges with 5 Li, 2 Mn and 2 Sb, and corners with 2 Li (Li–O–Li 170 to 171°), 2 Mn and 2 Sb. Through its 6 O, Li3 shares edges with 4 Li, 3 Mn and 3 Sb, and corners with 4 Li (Li–O–Li 170 to 171°). Through its 6 O, Mn shares edges with 7 Li and 3 Sb, and corners with 4 Li. Through its 6 O, Sb shares edges with 7 Li and 3 Mn, and corners with 4 Li.", "Another structure of this formula, one from OQMD in space group C2 too but with its atoms arranged differently, lies 6 meV per atom below the crystal. That structure has a formation energy of −2.042 eV per atom and 9.8 Å³ per atom, and is listed with 11 atoms in its primitive cell. On its own mesh of k-points, that structure's gap is 2.6 eV in r²SCAN+U (a full calculation may find another magnetic order, and a gap that differs by about 1 eV).", "Occupations of the d shells' natural orbitals, out of 1 for each spin, with U = 1.7 eV on Mn: Mn, majority 0.99 × 3, 0.49 × 2 and minority 0.33 × 2, 0.13, 0.12, 0.11."]}, "run_times": {"relaxation_and_ground_state": ["The learned potential PET-OMat, first guess at the structure, which DFT may not use (11 atoms): 7 s on 4 vCPUs (AMD EPYC).", "r²SCAN+U single point, 7 runs: from 12 s (11 atoms, 63 k-points, light settings) to 24 s (11 atoms, 84 k-points, spin-polarised) on 4 vCPUs (Intel Xeon), summing to 2.1 min.", "r²SCAN+U single point, 5 runs (spin-polarised): from 5 s (22 atoms, 32 k-points, light settings) to 32 s (22 atoms, 256 k-points) on 16 vCPUs (Intel Xeon), summing to 84 s.", "r²SCAN+U relaxation (11 atoms, 84 k-points, spin-polarised, 6 steps): 16 s on 16 vCPUs (Intel Xeon).", "r²SCAN+U single point with band energies, 3 runs (22 atoms, 256 k-points, spin-polarised): from 23 s (bands at 38 k-points) to 57 s (bands at 78 k-points) on 16 vCPUs (Intel Xeon), summing to 1.8 min.", "r²SCAN+U single point with band energies (22 atoms, 30 k-points, bands at 11 k-points, spin-polarised): 30 s on 4 vCPUs (Intel Xeon).", "r²SCAN+U+SOC single point with band energies (22 atoms, 30 k-points, bands at 11 k-points): 27 s on 16 vCPUs (Intel Xeon).", "Together these used 73 vCPU-minutes."]}}